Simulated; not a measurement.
{"film": "amorphous In–Ga oxide (In:Ga = 2:1)", "defect": "an oxygen vacancy", "method": "Plane-wave PAW DFT in VASP 6.6.1, with the potentials In_d, Ga_d_GW, Zn, O and H, at 450 eV, in a periodic amorphous cell of about 72 metal atoms, made self-consistent at the one k-point (¼, ¼, ¼). Each run begins with a rough one in PBEsol, which in a charged cell gives a BRMIX warning, as it starts from neutral atoms. Every run is a single point at a structure that r²SCAN relaxed in our DFT code, in a cell that a learned potential had quenched. A defect's structure is a minimum from a search about one site. It needn't be the lowest there, nor its charge the stable one. The cell has one defect for about 100 O, and a uniform background cancels any charge. Its O are matched to the perfect film's by the least movement, which also names any vacant site, and a distance from the defect is from the nearest of that site and its H. r²SCAN and LAK are meta-GGAs, and HSE06 is a screened hybrid. A quadrupole coupling, as NMR sees it, is C_Q = eQV_zz/h, where V_zz is the largest principal value in size of the electric field gradient at the nucleus, with the atoms at rest and no spin. η is that tensor's asymmetry, from 0 to 1, and near 1 the sign of C_Q means little. Q is 2.85783 for ²H, −25.58 for ¹⁷O, 772 for ¹¹⁵In, 107 for ⁷¹Ga and 122 for ⁶⁷Zn, in mb (Pyykkö, Mol. Phys. 116, 1328, 2018), the last good to 8%. The cores are frozen, so their polarisation is left out. The atoms described are any H, any hydroxyl's O, the nearest metal to any H on metal and, where electrons are trapped, the nearby metal or pair of metals whose spheres gain most s electrons in r²SCAN. Beside an H, those must also match the metals that hold the electrons in our DFT code. If that leaves no O or no metal, the most changed one is added, which is that within 4 Å whose 1s level the defect moves most, up or down. In, Ga and Zn count as bonded to O within 2.65, 2.35 and 2.5 Å, and to H within 2.45, 2.2 and 2.25, and H to O within 1.3.", "film's_making": "The film is modelled by 8 cubic, periodic and stoichiometric cells of 180 atoms, with no surface and no hydrogen of their own. A learned potential cooled each from a melt, at 10 K/ps from 1,900 to 700 K, at no pressure. r²SCAN relaxed the cells to zero pressure, though a cube keeps a shear stress of about 1 GPa, and aged them: it put a vacancy (neutral, and +2) or a proton at each O, or a hydride beside each metal atom, relaxed, undid that and relaxed again, and kept any form that was over 0.04 eV lower with no O–O or metal–metal bond. A wider search can still find lower ones. A sputtered or ALD film isn't made so, and its structure may differ.", "known_errors": "Against PySCF's r²SCAN with all electrons in 11 small molecules, the gradients at In, Ga and Zn were on average 10 to 12% too small with the usual potentials, and 2 to 4% with semicore ones, which free the next s and p shells. With either they were about 4% too small at O, and 3% too large at H. In four cells of amorphous InGaZnO₄, semicore potentials raised In's by 10%, Ga's by 9% and Zn's by 4%. No value here is corrected for that. In five defects' cells with the usual potentials, a cutoff of 600 eV or four k-points moved an element's in r²SCAN by under 1% on average. No larger cell was tried, and no second code has repeated a film.", "lab_check": "Against seven measured couplings of Zn, Ga and O in crystalline oxides and hydroxides, r²SCAN's median miss was 20%, which misses our bar of 15%, LAK's 20% and HSE06's 18%. r²SCAN's were 20 to 26% too small at three Ga, 43% at the one Zn, and up to 17% too large at three O. With semicore potentials, which we tried afterwards, its median miss was 18%. We found none at In or H, or in a film.", "series": "Quadrupole couplings: oxygen vacancies in amorphous In–Ga oxide (In:Ga = 2:1)", "cell": {"name": "cell 3, site 81, from a later search", "atoms_with_no_defect": "In48 Ga24 O108", "side_Å": 13.19, "film's_density_g/cm³": 6.44}, "charge": "+2", "metals_about_the_vacant_site_in_the_perfect_film": "In3", "atoms_within_4_Å_of_the_defect_or_described_below,_by_their_numbers_in_this_cell,_xyz_in_Å": "the vacant site: 0.00 0.00 0.00; O 150: -1.21 -0.95 -0.11; O 163: 1.25 0.15 0.99; In 15: -0.01 -0.38 -1.74; In 5: -0.21 -1.28 1.69; O 104: 1.09 1.52 -1.68; In 28: 0.95 2.29 0.58; O 90: 1.99 -1.11 -1.79; O 166: 0.71 -3.11 0.66; In 41: -3.25 -0.71 0.14; Ga 71: 3.13 0.06 1.15; O 103: -0.69 3.20 -0.63; O 85: -3.14 1.24 -0.71; O 164: -1.28 0.42 -3.24; O 159: -1.01 -0.15 3.36; O 167: -0.69 -2.11 -2.79; O 94: 3.03 1.98 0.32; In 26: 3.22 0.95 -1.63; Ga 52: -2.48 2.81 -0.07; In 2: 2.40 -2.84 -0.65; Ga 50: 0.19 2.96 -2.41; O 108: -2.39 2.44 1.73; O 174: 0.87 2.70 2.60", "about_this_form": ["The film doesn't go back once this defect is undone, so its changes include a lasting rearrangement."], "nuclei": [{"nucleus": "¹⁷O of atom 104", "is": "the most changed O within 4 Å", "neighbours_(and_how_many_O_each_metal_has)": "Ga at 1.85 Å (4 O), In at 2.19 Å (5 O), In at 2.20 Å (6 O), In at 2.39 Å (6 O)", "from_the_defect_Å": 2.52, "in_the_perfect_film": "Ga at 1.79 Å (4 O), In at 2.10 Å (6 O), In at 2.13 Å (6 O)", "moved_from_there_Å": 0.68, "in_the_perfect_film_in_r²SCAN": {"C_Q_MHz": 5.09, "η": 0.74}, "C_Q_MHz": {"r²SCAN": -2.75, "LAK": -2.58, "HSE06": -2.88}, "η": {"r²SCAN": 0.92, "LAK": 0.93, "HSE06": 0.91}}, {"nucleus": "¹¹⁵In of atom 5", "is": "the most changed metal within 4 Å", "neighbours": "O at 2.08, 2.14, 2.17, 2.17, 2.24 and 2.29 Å; nearest metal Ga at 3.23 Å", "from_the_defect_Å": 2.13, "in_the_perfect_film": "O at 2.12, 2.16, 2.28, 2.28, 2.31 and 2.32 Å; nearest metal Ga at 3.40 Å", "moved_from_there_Å": 0.51, "in_the_perfect_film_in_r²SCAN": {"C_Q_MHz": -228, "η": 0.29}, "C_Q_MHz": {"r²SCAN": -177, "LAK": -175, "HSE06": -184}, "η": {"r²SCAN": 0.27, "LAK": 0.27, "HSE06": 0.28}}], "other_atoms_within_4_Å": {"columns": "the atom (and its neighbours), its distance from the defect in Å, C_Q in MHz in the perfect film in r²SCAN, the same here in r²SCAN, LAK and HSE06, and η here in r²SCAN", "rows": ["O 150 (In3) 1.54 6.38 5.05 4.53 5.39 0.60", "O 163 (In2Ga) 1.61 4.54 4.63 4.34 4.89 0.55", "In 15 (5 O, was 6 O) 1.78 -184 117 115 120 0.74", "In 28 (6 O, was 5 O) 2.54 -260 129 126 136 0.36", "O 90 (In4) 2.90 2.75 1.48 1.40 1.60 0.93", "O 166 (In3Ga) 3.25 -1.90 -1.80 -1.75 -1.84 0.48", "In 41 (5 O, was 6 O) 3.33 -176 -177 -177 -187 0.61", "Ga 71 (5 O, was 4 O) 3.33 22.2 -15.1 -15.3 -15.8 0.69", "O 103 (InGa3) 3.34 -2.21 2.51 2.40 2.61 0.63", "O 85 (In2Ga) 3.45 5.36 4.84 4.44 5.11 0.47", "O 164 (In2Ga) 3.51 4.12 4.13 3.86 4.31 0.14", "O 159 (In3) 3.51 5.53 5.87 5.39 6.18 0.36", "O 167 (In3Ga) 3.57 -1.90 1.05 0.92 1.16 0.11", "O 94 (In2Ga2) 3.63 -2.46 -3.45 -3.35 -3.54 0.37", "In 26 (6 O) 3.73 145 -223 -221 -235 0.60", "Ga 52 (4 O) 3.74 -10.7 -7.7 -7.8 -7.9 0.87", "In 2 (6 O) 3.78 92 -112 -111 -118 0.98", "Ga 50 (4 O) 3.82 28.8 26.9 26.9 27.7 0.65", "O 108 (InGa2) 3.83 3.03 3.05 2.84 3.21 0.86", "O 174 (In3) 3.85 5.57 5.79 5.29 6.10 0.18"]}, "run_times": ["r²SCAN ground state, with core levels and field gradients, in VASP, 2 runs (179 to 180 atoms): 626 to 1,109 s each on 16 vCPUs (AMD EPYC, Intel Xeon).", "LAK ground state, with core levels and field gradients, in VASP (179 atoms): 1,012 s on 16 vCPUs (AMD EPYC).", "HSE06 ground state, with core levels and field gradients, in VASP (179 atoms): 2,223 s on 16 vCPUs (AMD EPYC)."]}